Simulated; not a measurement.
{"fragment": "tmm", "formula": "C4H6", "abbreviations": {"tmm": "trimethylenemethane, C4H6"}, "face": "η₂-CuAl(001)", "about": "Part of a network of reactions for the thermal atomic layer deposition of CuAl on itself. The slab was cut from the crystal at rev-vdW-DF2's lattice (a = 12.064, b = 4.085, c = 6.914 Å), and is 11.3 Å thick, with its lowest 70% of atoms held and Al and Cu outermost. That cell is monoclinic, with β = 124.9°. In rev-vdW-DF2 it had the lowest surface energy of 43 endings of 6 low-index faces that aren't polar, each in its smallest cell, at chemical potentials midway between those of the film's equilibria with its two neighbouring solids. In rev-vdW-DF2's tests of this slab with Cl, CO and an adatom, a finer k-mesh than the energies' moved an energy of adsorption by up to 0.02 eV (1.6%), a wider cell (where the site was the same) by 0.01 eV (1.1%), and more held layers by 0.05 eV (3.6%), where the percentages are of those energies' mean size. The film is taken to be this form of the crystal, though it may grow in another, or be amorphous.", "method": "Plane-wave PAW DFT. rev-vdW-DF2 made the structures and vibrations, from starts that learned potentials proposed, and r²SCAN+rVV10, optB88-vdW and RPBE are single points on those structures. optB88-vdW is close kin to rev-vdW-DF2, so their agreement shows little, and RPBE has no dispersion, so it binds large fragments too weakly. A star marks what is adsorbed. Each fragment is alone in its cell on a clean face, where a film that grows is crowded and rough. Energies are electronic, with no zero-point energy unless they say so. The slab is Al60Cu55, with its lowest 80 atoms held, in a cell of 1.23 nm² by 27.5 Å, with a dipole correction. Its k-mesh is 2×2 shifted for structures and 3×3 shifted for energies, which are extrapolated from a Gaussian smearing of 0.2 eV. Each energy had a search for lower electronic states. rev-vdW-DF2's also tested for a magnet, and the other methods have spin only where it found one. Free molecules and solids were relaxed in rev-vdW-DF2 too, in cells and meshes of their own, and each method has one cutoff for them and the slab. Atoms count as bonded within 1.22 times the sum of their covalent radii plus 0.1 Å, and hollows of different stacking aren't told apart. Wavenumbers are with the slab held still, so by the reduced mass the stretch of a bond to one of its atoms is too low, by up to about half where that atom is much the lighter.", "search": "The learned potential PET-MAD relaxed 112 starts, which were made by docking it at random sites. It then tried 64 changes to the lowest. Another learned potential relaxed 144 more starts. DFT relaxed 2 of the proposed structures.", "known_errors": ["Against 9 binding energies of H, O and small molecules on Ru, Rh and Ir, derived from measurements, the mean absolute error was 0.33 eV (29% of the mean size) in rev-vdW-DF2, 0.49 (43%) in r²SCAN+rVV10, 0.33 (29%) in optB88-vdW and 0.29 (25%) in RPBE. In rev-vdW-DF2, all of them were too strong. RPBE's error is mostly that of NH₃ and two alkanes, which it binds too weakly or not at all. In rev-vdW-DF2, 7 differences between them of over 0.2 eV (0.61 on average) were 25% off, and 100% had the right sign. So rev-vdW-DF2 missed our pass mark (0.2 eV and 25%, with differences under 50% off and 85% right in sign). Trends between faces are barely tested. No measured case had a halogen, a precursor or a large ligand, or was on Mo or a compound.", "A random 75 early fragments were searched again, about three times as hard and from another seed. In rev-vdW-DF2 that found a state over 0.1 eV lower (3% of a mean formation energy) in 6 of them, by at most 0.8 eV. The larger ones among them had had about 50 to 65 starts on PET-MAD, where later ones have 112."], "first_starts_that_became_something_else_on_PET-MAD": {"cyclo[C(CH2)CH2CH2]*": 4}, "formation_energy_eV": {"reaction": "4 CH4(g) → tmm* + 5 H2(g)", "rev-vdW-DF2": 2.29, "r²SCAN+rVV10": 2.68, "optB88-vdW": 2.13, "RPBE": 3.53, "range": "1.40 eV, 53% of their mean size (0.55 eV without RPBE)", "signs": "agree"}, "in_rev-vdW-DF2": {"bonded": "C to 1 Al (×3)", "bonds_to_the_slab_Å": {"C1–Al(s)": [2.12], "C5–Al(s)": [2.1], "C8–Al(s)": [2.12]}, "own_bonds_Å": {"C1–C4": 1.45, "C4–C5": 1.43, "C4–C8": 1.45}, "bader_charge_e": -1.45, "bader_charges_e": {"C1": -0.52, "C4": 0.01, "C5": -0.51, "C8": -0.52}, "work_function_eV": {"clean": 4.09, "with_it": 3.93}, "largest_move_of_a_slab_atom_Å": 0.35, "poses_and_their_eV_above_it_on_the_structures_mesh": [["C to 1 Al (×3)", 0.0], ["C to 1 Al (×2); C to 1 Cu", 0.68]], "structure_Å": "C1 0.00 0.00 2.25; H2 -0.42 0.92 2.68; H3 -0.48 -0.90 2.66; C4 1.45 -0.04 2.28; C5 2.18 1.19 2.17; H6 1.65 2.09 2.52; H7 3.22 1.16 2.52; C8 2.18 -1.29 2.25; H9 3.18 -1.22 2.69; H10 1.62 -2.15 2.65; Al(s) -0.77 0.00 0.27; Al(s) 2.41 1.59 0.13; Al(s) 2.55 -1.96 0.27"}, "run_times": ["a search for a fragment's poses with the learned potential PET-MAD (125 atoms): 979 s on 16 vCPUs (Intel Xeon).", "relaxations with a learned potential, and not DFT (125 atoms): 24 s on one shared H100.", "rev-vdW-DF2 relaxation of a slab, 3 runs (115 to 125 atoms): 86 to 219 s each on 16 vCPUs (AMD EPYC, Intel Xeon).", "rev-vdW-DF2 single point on a slab, with a search for lower electronic states, 3 runs (115 to 125 atoms): 61 to 696 s each on 16 vCPUs (Intel Xeon).", "r²SCAN+rVV10 single point on a slab, with a search for lower electronic states, 2 runs (115 to 125 atoms): 171 to 372 s each on 16 vCPUs (AMD EPYC).", "optB88-vdW single point on a slab, with a search for lower electronic states, 2 runs (115 to 125 atoms): 58 to 266 s each on 16 vCPUs (AMD EPYC, Intel Xeon).", "RPBE single point on a slab, with a search for lower electronic states, 2 runs (115 to 125 atoms): 43 to 123 s each on 16 vCPUs (AMD EPYC, Intel Xeon).", "rev-vdW-DF2 force constants of an adsorbate by finite differences in the DFT code, 2 runs (125 atoms): 718 to 1,770 s each on 16 vCPUs (AMD EPYC, Intel Xeon)."]}